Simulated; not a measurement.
{"formula": "C9H12LiNO3", "space_group": "P-1", "property": "effective masses", "method": {"name": "r²SCAN+rVV10 without spin–orbit coupling or phonons, as the bare bands' conductivity masses, averaged over each edge's carriers at 300 K", "program": "The DFT code and BoltzTraP2 26.3.1"}, "notes": ["A carrier's mass is the harmonic mean over directions.", "The distance to the next band is the least at one k-point, among the states within 0.1 eV of the edge.", "Values are capped at 50 mₑ. A heavier mass is only rough, and the interpolation's noise can make it far too light.", "Coordinates of k are in the reciprocal axes of the conventional cell.", "The remaining notes are on the crystal's structure and ground state.", "The gap in r²SCAN+rVV10 is typically 20 to 30% too narrow, by our tests."], "caution": "Some of these results are doubtful; see the notes after them.", "structure": {"cell": {"a": 5.518, "b": 7.151, "c": 12.088, "alpha": 79.14, "beta": 85.66, "gamma": 71.9}, "sites": [["Li", "2i", 0.165, 0.0308, 0.073], ["C", "2i", 0.017, 0.7472, 0.4283], ["C", "2i", 0.0268, 0.7861, 0.313], ["C", "2i", 0.0078, 0.695, 0.7513], ["C", "2i", 0.2257, 0.5936, 0.9161], ["C", "2i", 0.2437, 0.2219, 0.538], ["C", "2i", 0.2915, 0.1122, 0.8402], ["C", "2i", 0.2872, 0.6655, 0.7142], ["C", "2i", 0.3842, 0.1665, 0.6338], ["C", "2i", 0.4315, 0.6089, 0.8263], ["O", "2i", -0.0075, 0.7256, 0.866], ["O", "2i", 0.118, 0.0938, 0.9114], ["O", "2i", 0.4828, 0.9065, 0.1413], ["N", "2i", 0.219, 0.1618, 0.7253], ["H", "2i", 0.1263, 0.1747, 0.2969], ["H", "2i", 0.0482, 0.4381, 0.2517], ["H", "2i", 0.211, 0.4415, 0.9373], ["H", "2i", 0.1788, 0.6993, 0.4829], ["H", "2i", 0.1849, 0.7797, 0.2544], ["H", "2i", 0.248, 0.6435, 0.9935], ["H", "2i", 0.3195, 0.2385, 0.4531], ["H", "2i", 0.3525, 0.5478, 0.6632], ["H", "2i", 0.3106, 0.8029, 0.6643], ["H", "2i", 0.414, 0.8742, 0.3541], ["H", "2i", 0.4853, 0.2761, 0.1628], ["H", "2i", 0.4152, 0.5317, 0.1687]], "relaxed_in": "r²SCAN+rVV10", "starting_structure": "a measured one from the Crystallography Open Database"}, "values": {"electron_mass_mₑ": 3.5, "electron_masses_by_direction_mₑ": {"at 18° from the normal to the ab plane": 1.9, "at 13° from a": 3.6, "at 16° from b": 14}, "electron_density_of_states_mass_mₑ": 5.3, "effective_density_of_conduction_states_at_300_K_per_cm3": 3.1e+20, "conduction_bottom_at": "near k = (0.07, −0.23, 0.17)", "distance_to_the_next_conduction_band_eV": 0.07, "hole_mass_mₑ": 7.8, "hole_masses_by_direction_mₑ": {"at 11° from the normal to the ac plane": 3.0, "at 5° from a": 19, "normal to the ab plane": "over 50"}, "hole_density_of_states_mass_mₑ": 10, "effective_density_of_valence_states_at_300_K_per_cm3": 8.1e+20, "valence_top_at": "near k = (−0.33, 0.09, 0.48)", "distance_to_the_next_valence_band_eV": 0.06}, "ground_state": {"method": "r²SCAN+rVV10", "program": "dft", "energy_above_hull_meV_per_atom": 161, "magnetic_order": "none"}, "notes_on_the_results": {"notes": ["Holes, whose edge lies at a point near k = (−0.33, 0.09, 0.48): 3.03 mₑ at 11° from the normal to the ac plane, 18.7 at 5° from a and 6000 normal to the ab plane, with a harmonic mean of 7.81. Their density-of-states mass, with all bands and valleys, is 10.1 mₑ. At the edge's own wavevector, the next band lies 0.24 eV lower. Among the states within 0.1 eV of the edge, that vertical distance falls to about 0.06 eV.", "The remaining notes are on the crystal's structure and ground state.", "Its volume ends 8% smaller and its cell's b ends 6% shorter than in the measured structure from which it began. The calculation leaves out thermal and zero-point expansion."], "on_the_method": {"known_error": "We have no test on bands as narrow as its electrons' and holes', whose masses depend strongly on the functional, and whose real carriers often hop as small polarons."}}, "run_times": {"this_property": ["r²SCAN+rVV10 single point with band energies, 6 runs (52 atoms, 24 k-points): from 7 s (bands at 2 k-points) to 37 s (bands at 320 k-points) on 16 vCPUs (AMD EPYC), summing to 2.4 min.", "BoltzTraP2, band interpolation and Boltzmann transport (52 atoms, 4 bands, 439 irreducible k-points): 6 s on 4 vCPUs (AMD EPYC).", "Together these used 39 vCPU-minutes."]}}